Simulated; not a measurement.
{"formula": "CaAl2O(BO3)2", "space_group": "R-3c", "property": "point defect", "of": {"defect": "F on O's site", "site": ["O", "6a", 0, 0, 0.25]}, "method": {"name": "r²SCAN supercell at one k-point, searched from several starting structures in PBEsol, corrected for its size, and set against HSE06's band edges", "program": "VASP 6.6.1, with our DFT code for the band edges and the permittivity, and pydefect 0.10.1 for the correction"}, "notes": ["The remaining notes are on the crystal's structure and ground state.", "The gap in r²SCAN is typically 20 to 30% too narrow, by our tests."], "caution": "Some of these results are doubtful; see the notes after them.", "structure": {"cell": {"a": 4.821, "c": 46.675}, "sites": [["Ca", "6b", 0, 0, 0], ["Al", "12c", 0, 0, 0.2141], ["B", "12c", 0, 0, 0.1343], ["O", "6a", 0, 0, 0.25], ["O", "36f", 0.0316, 0.4032, 0.0314]], "relaxed_in": "r²SCAN", "starting_structure": "a calculated one from the Materials Project"}, "values": {"host_band_gap_eV": 6.59, "stable_charges": [1, -1], "transition_levels": [{"charges": "+1/-1", "above_valence_band_eV": 5.31, "below_conduction_band_eV": 1.27}], "formation_energy_with_fermi_level_at_valence_band_top_eV": {"+1": -3.13, "0": 2.56, "-1": 7.5}, "formation_energy_with_fermi_level_in_mid_gap_eV": 0.16, "growth_for_these_energies": {"favours_the_defect": "most", "chemical_potentials_from_elements_at_0_K_eV": {"F": -4.94, "O": -4.34}, "in_equilibrium_with": ["the phases into which the crystal would decompose, in its place", "solid Al₂O₃ from the Materials Project", "solid CaB₂O₄ from the Materials Project", "solid B₆O from the Materials Project", "solid CaF₂ from the Materials Project", "solid CaAlB₃O₇ from the Materials Project"]}, "capture_of_a_carrier": {"charge_before": -1, "captures": "hole", "zero_phonon_line_eV": 4.93, "relaxation_energy_eV": 1.77, "mean_phonon_energy_meV": 69, "huang_rhys_factor": 25.6, "classical_barrier_to_nonradiative_capture_eV": 1.42, "emission_peak_if_radiative_eV": 3.16, "emission_width_at_300_K_eV": 0.88}}, "ground_state": {"method": "r²SCAN", "program": "our DFT code", "energy_above_hull_meV_per_atom": 20, "magnetic_order": "none"}, "notes_on_the_results": {"notes": ["Charges from +1 to −1 were calculated, in a supercell of 96 atoms whose images lie 9.6 Å apart. There, at one mean-value k-point, away from Γ, VASP relaxed ten defect structures with PBEsol, and then, with r²SCAN, the best at each charge that the defect held. A relaxation stops, often at its first step in the second functional, once it is predicted to gain under 4 meV more in the first or 8 meV in the second, and that gain is counted. One that runs out of steps may have up to 50 meV left. The size correction (after Kumagai and Oba) uses a static permittivity of 4.1 to 6.3 by axis. Of two sites it is on the one that is lowest at a charge of +1, by 1.37 eV in PBEsol. Its other charges were started only there, and on another site its levels may differ.", "Aligned by the mean electrostatic potential, HSE06's valence-band top lies 0.81 eV below r²SCAN's, and its conduction-band bottom 0.31 eV above r²SCAN's, whose gap is 5.47 eV with the supercell's settings. Unless it is said below, a deep level stays put while those edges move, so its depth changes by that edge's shift.", "The level (+1/−1) takes more than one electron at once (negative U), and there the charge 0 lies 0.38 eV higher.", "At a charge of +1, it has 2 Al at 1.78 Å, where O had 2 Al at 1.68 Å. At a charge of −1, it has 2 Al at 1.98 Å, where O had 2 Al at 1.68 Å, and lies 1.5 Å off the site.", "These energies put the crystal 20 meV per atom above its competing phases of other formulas, which is within the functional's error, so it is taken as level with them, which narrows the chemical potentials' range or fixes them.", "At a charge of −1 the defect can capture a hole from the valence-band top, which frees 4.93 eV. The atoms then move, by 2.9 amu^½ Å in mass-weighted distance, and give 1.77 eV to phonons, so the emission peaks at 3.16 eV. Of that relaxation, 0.39 eV is the correction for the cell's size, mostly for the ions' polarisation beyond it. The motion and its forces are only those within the cell. By the forces that set off that motion, the phonons' mean energy is 69 meV, and so the Huang–Rhys factor is 26. That makes the band 0.82 eV wide at half its height in the cold, and 0.88 eV at 300 K. The two states' parabolas cross 1.4 eV up, which is the classical barrier to capture without light. Any error in HSE06's gap passes into these energies. This capture is at the level (0/−1), 4.93 eV above the valence-band top and 1.65 eV below the conduction-band bottom. That isn't among the levels above, since the state at a charge of 0 misses being stable by 0.38 eV where it comes nearest. In that state, with one unpaired electron and 65% of the atoms' spin on one F and two Al, it has 2 Al at 1.85 Å, where O had 2 Al at 1.68 Å, and lies 1.1 Å off the site. Stiff modes rule the phonons' mean energy, so the Huang–Rhys factor is a lower bound. The hole is taken from its band's edge, though by this method it first traps itself in this crystal, by 1.25 eV, which would lower the zero-phonon line by as much. In our tests in GaN, this method's emission peaks were 0.15 to 0.9 eV too low.", "F₂ and O₂ are taken as no richer than at 1000 K and 1 bar, and all else is at 0 K. With the Fermi level less than 3.13 eV above the valence-band top its energy is below zero, so it would form until it had pushed the Fermi level back.", "Only the nearest neighbours are listed, so longer bonds may be left out. HSE06 often makes so wide a gap too narrow, by a few tenths of an eV or, in the widest, by over 2 eV, so levels may lie further from one edge or both than is given, and one just inside the true gap may be missed. The edges' error also passes into the formation energies of charged states, and of those with a shallow or localised carrier."], "on_the_method": {"known_error": "Twenty donors' levels were 0.15 eV from measured ones on average, but the seven deeper than 0.1 eV were 0.4 off and the worst 1.4; formation energies were 0.5 eV off for Schottky and Frenkel pairs, nearly all in halides, and a like calculation of neutral oxygen vacancies was 0.8 eV off."}}, "run_times": {"this_property": ["Our DFT code, r²SCAN single point (24 atoms, 49 k-points): 8 s on 4 vCPUs (Intel Xeon 6975P-C).", "Our DFT code, HSE06 single point (24 atoms, 16 k-points): 17 s on 16 vCPUs (AMD EPYC).", "Our DFT code, r²SCAN single point with band energies (24 atoms, 100 k-points, bands at 4 k-points): 10 s on 4 vCPUs (AMD EPYC).", "Our DFT code, r²SCAN DFPT Γ-point phonons, permittivity and Born charges with their ground state (24 atoms, 49 k-points, further k-points of its own for the field's response): 34 s on 16 vCPUs (AMD EPYC).", "pydefect, finite-size charge corrections, 10 runs: 2 to 3 s each on 4 vCPUs, summing to 22 s.", "Its runs, timed or not, include those on the perfect crystal, and any on an element, but not those behind its hull of competing phases."]}}